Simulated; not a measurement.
{"formula": "C15H15ClN4O4", "space_group": "P-1", "property": "band gap", "method": {"name": "HSE06, without phonons or spin–orbit coupling, but for the values that name the coupling", "program": "dft", "known_error": ""}, "notes": ["HSE06's band edges were sought on its k-mesh, at points where the ground state's bands lie at or near their edges, and where its own levels pointed to a narrower gap. So a place that symmetry doesn't fix is usually taken from those bands, and is only rough.", "Coordinates of k are in the reciprocal axes of the conventional cell."], "values": {"band_gap_eV": 2.17, "gap_type": "indirect, but nearly direct", "valence_top_at": "zone-boundary point k = (0.5, 0, 0)", "conduction_bottom_at": "near k = (−0.43, 0.33, 0.22)", "least_direct_gap_eV": 2.18, "least_direct_gap_at": "zone-boundary point k = (0.5, 0, 0)", "band_gap_with_spin_orbit_eV": 2.17}, "structure": {"cell": {"a": 5.909, "b": 10.649, "c": 12.575, "alpha": 71.98, "beta": 81.23, "gamma": 81.37}, "sites": [["C", "2i", 0.0037, 0.3812, 0.1775], ["C", "2i", 0.0162, 0.2638, 0.0077], ["C", "2i", 0.0824, 0.0776, 0.7605], ["C", "2i", 0.0853, 0.0142, 0.6804], ["C", "2i", 0.1077, 0.047, 0.3232], ["C", "2i", 0.1123, 0.9185, 0.16], ["C", "2i", 0.1702, 0.7459, 0.9072], ["C", "2i", 0.1785, 0.6881, 0.8225], ["C", "2i", 0.1908, 0.3949, 0.0948], ["C", "2i", 0.1944, 0.3369, 0.0101], ["C", "2i", 0.1981, 0.3375, 0.5326], ["C", "2i", 0.3048, 0.979, 0.1645], ["C", "2i", 0.3049, 0.041, 0.246], ["C", "2i", 0.4418, 0.788, 0.5143], ["C", "2i", 0.4567, 0.6742, 0.3735], ["H", "2i", 0.1148, 0.2709, 0.5046], ["H", "2i", 0.1088, 0.3472, 0.6126], ["H", "2i", 0.2309, 0.123, 0.7655], ["H", "2i", 0.236, 0.0054, 0.621], ["H", "2i", 0.2429, 0.1434, 0.4013], ["H", "2i", 0.188, 0.4352, 0.4702], ["H", "2i", 0.2619, 0.8174, 0.4973], ["H", "2i", 0.2779, 0.7177, 0.3718], ["H", "2i", 0.3066, 0.8016, 0.9102], ["H", "2i", 0.3202, 0.6972, 0.756], ["H", "2i", 0.328, 0.4508, 0.0963], ["H", "2i", 0.4541, 0.9749, 0.103], ["H", "2i", 0.453, 0.0872, 0.2507], ["H", "2i", 0.4645, 0.5661, 0.3977], ["H", "2i", 0.4516, 0.293, 0.7108], ["O", "2i", 0.0922, 0.1115, 0.3997], ["O", "2i", 0.1523, 0.5113, 0.2606], ["O", "2i", 0.1638, 0.5737, 0.6586], ["O", "2i", 0.4838, 0.1774, 0.4129], ["N", "2i", 0.0029, 0.5564, 0.7343], ["N", "2i", 0.0363, 0.2067, 0.9203], ["N", "2i", 0.1281, 0.86, 0.0747], ["N", "2i", 0.4365, 0.2849, 0.5478], ["Cl", "2i", 0.4228, 0.3574, 0.9052]], "relaxed_in": "r²SCAN+rVV10", "starting_structure": "a measured one from the Crystallography Open Database"}, "ground_state": {"method": "r²SCAN+rVV10", "program": "dft", "energy_above_hull_meV_per_atom": 364, "band_gap_eV": 1.51, "magnetic_order": "none"}, "notes_on_the_results": {"notes": ["At their nearest, the two edges' k-points lie 0.21 Å⁻¹ apart.", "Spin–orbit coupling doesn't change the gap in r²SCAN on this structure, and so is taken not to change HSE06's.", "The remaining notes are on the crystal's structure and ground state.", "Its volume ends 7% smaller than in the measured structure from which it began. The calculation leaves out thermal and zero-point expansion."]}, "run_times": {"this_property": ["HSE06 single point with band energies (78 atoms, 12 k-points, bands at 5 k-points): 90 s on 32 vCPUs (Intel Xeon).", "r²SCAN single point, 2 runs (78 atoms): 12 s (16 k-points) and 30 s (72 k-points) on 16 vCPUs (Intel Xeon).", "r²SCAN single point with band energies, 3 runs (78 atoms, 16 k-points): from 27 s (bands at 89 k-points) to 50 s (bands at 53 k-points) on 16 vCPUs, summing to 1.8 min.", "r²SCAN+SOC single point with band energies (78 atoms, 16 k-points, with a search for the band edges over many further k-points): 42 s on 16 vCPUs (Intel Xeon).", "Together these used 99 vCPU-minutes.", "Of these, the runs added for a study of the band edges with spin–orbit coupling (methods run: r²SCAN, r²SCAN+SOC) used 51 vCPU-minutes.", "A calculation may also rest on runs that weren't added for it."]}}